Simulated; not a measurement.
{"formula": "Mg4AlB10", "space_group": "P6/mmm", "property": "plasma frequency and Fermi velocity", "method": {"name": "r²SCAN", "program": "The DFT code and BoltzTraP2 26.3.1", "known_error": "In our tests on 28 metals, its plasma frequencies missed the measured ones by 13% in the median and were mostly too high, most of all in the magnets Fe and FeSn, at 1.7 and 2.6 times the measured."}, "notes": ["BoltzTraP2 interpolated the bands from 5048 irreducible k-points. The sums over the Fermi surface are at 300 K, without spin–orbit coupling. The plasma frequency is Drude's, unscreened. All electrons are taken to have one mean free path λ, which isn't calculated. Correlations that make electrons heavier are left out."], "values": {"plasma_frequency_eV": 6.55, "rms_fermi_velocity_1e5_m_per_s": 9.32, "resistivity_times_mean_free_path_1e-16_ohm_m2": 11.4, "lowest_plasma_frequency_eV": 5.61, "highest_plasma_frequency_eV": 6.98, "resistivity_times_mean_free_path_along_best_axis_1e-16_ohm_m2": 10.0, "resistivity_times_mean_free_path_along_worst_axis_1e-16_ohm_m2": 16.0}, "structure": {"cell": {"a": 3.052, "c": 17.272}, "sites": [["Mg", "2e", 0, 0, 0.1965], ["Mg", "2e", 0, 0, 0.3985], ["Al", "1a", 0, 0, 0], ["B", "2d", "1/3", "2/3", 0.5], ["B", "4h", "1/3", "2/3", 0.091], ["B", "4h", "1/3", "2/3", 0.2964]], "relaxed_in": "r²SCAN", "starting_structure": "a calculated one from the Materials Project"}, "ground_state": {"method": "r²SCAN", "program": "dft", "energy_above_hull_meV_per_atom": 0, "magnetic_order": "none"}, "notes_on_the_results": {"notes": ["The plasma frequency is 6.98 eV in the ab plane and 5.61 along c, with a root mean square of 6.55. On their own k-mesh, these sums have 0.18 states per eV and atom at the Fermi level.", "The resistivity times λ is 10.0 × 10⁻¹⁶ Ω m² in the ab plane and 16.0 along c, with a harmonic mean of 11.4."]}, "run_times": {"this_property": ["r²SCAN single point with band energies (15 atoms, 507 k-points, bands at 54 k-points): 13 s on 4 vCPUs (AMD EPYC).", "r²SCAN single point with band energies, 13 runs (15 atoms, 507 k-points): from 7 s (bands at 144 k-points) to 23 s (bands at 1,683 k-points) on 16 vCPUs, summing to 2.8 min.", "BoltzTraP2, band interpolation and Boltzmann transport, 5 runs (15 atoms, 11 bands): from 14 s (54 irreducible k-points) to 44 s (1,920 irreducible k-points) on 4 vCPUs (AMD EPYC), summing to 1.9 min.", "BoltzTraP2, band interpolation and Boltzmann transport (15 atoms, 11 bands, 5,048 irreducible k-points): 3.0 min on 32 vCPUs (AMD EPYC).", "Together these used 2.5 vCPU-hours."]}}